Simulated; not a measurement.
{"series": "Ir(CH2CHCH2)3* → Ir(CH2CHCH2)2(CH2CHCH)* + H* on IrAl(110)", "what_changes": "the layer that covers the face", "about": "These values are gathered from the members' own records, and the series may have further members that aren't given here. A pair of members is compared in the methods that have both. The methods disagree on it if two put it in opposite orders, each by more than any stated margin, and it's otherwise too close to tell if one is within that margin. Signs are counted likewise. A percentage is null where the mean size is within the margin. Agreement between methods doesn't show that they're right.", "quantities": [{"quantity": "the top above the free molecule, in eV", "methods_and_checks": ["Plane-wave PAW DFT. rev-vdW-DF2 made the structures and vibrations, from starts that learned potentials proposed, and r²SCAN+rVV10, optB88-vdW and RPBE are single points on those structures. optB88-vdW is close kin to rev-vdW-DF2, so their agreement shows little. RPBE has no dispersion, so it binds large fragments too weakly, to the slab and to each other. A star marks what is adsorbed. Energies are electronic, with no zero-point energy unless they say so. PET-MAD ran with D3 dispersion. A covered cell keeps its whole layer, and no barrier to getting through that is counted. Against 15 barriers of small molecules on Ru, Rh, Ir and NiAl, derived from measurements (three are those of functionals that match molecular beams, one of them RPBE), the mean absolute error was 0.41 eV (46% of the mean size) in rev-vdW-DF2, 0.50 (55%) in r²SCAN+rVV10, 0.35 (39%) in optB88-vdW and 0.16 (18%) in RPBE. On average rev-vdW-DF2 put the 7 from the gas 0.56 eV (77%) too low, the 5 splittings on the surface 0.29 eV (31%) too low and the 3 recombinations 0.28 eV (22%) too high. In rev-vdW-DF2, 29 differences between them of over 0.2 eV (0.87 on average) were 58% off, and 86% had the right sign. So rev-vdW-DF2 missed our pass mark (0.2 eV and 25%, with differences under 50% off and 85% right in sign). RPBE met it. Trends between faces are barely tested. No measured case had a halogen, a precursor or a large ligand, or was on Mo or a silicide. That check is of clean faces. Among spectators only two values were checked, water's binding among O on Ru and CO's barrier to burning among O on Rh (with 0.44 of a layer, against the measured 0.5), and the mean absolute error was 0.18 eV (20% of the mean size) in rev-vdW-DF2, 0.33 (37%) in r²SCAN+rVV10, 0.18 (21%) in optB88-vdW and 0.27 (30%) in RPBE. These are too few for a pass."], "members": [{"member": "none", "rev-vdW-DF2": -0.44, "r²SCAN+rVV10": -0.65, "optB88-vdW": -0.45, "RPBE": 0.79}, {"member": "CH2CHCH2*, 5 in the cell, or 2.8 a nm²", "note": "Its own record lists doubts.", "rev-vdW-DF2": -0.18, "r²SCAN+rVV10": -0.44, "optB88-vdW": -0.21, "RPBE": 1.71}], "agreement": {"margin": 0.05, "all methods but RPBE": {"on_each_member's_sign": {"agree": 2, "disagree": 0}, "on_each_pair's_order": {"agree": 1, "disagree": 0}}, "all methods": {"on_each_member's_sign": {"agree": 0, "disagree": 2}, "on_each_pair's_order": {"agree": 1, "disagree": 0}}, "r²SCAN+rVV10 against rev-vdW-DF2": {"on_each_member's_sign": {"agree": 2, "disagree": 0}, "on_each_pair's_order": {"agree": 1, "disagree": 0}, "mean_difference": -0.235, "mean_absolute_difference_as_percent_of_the_mean_size": 75.8, "mean_absolute_difference_in_changes_between_members_as_percent_of_their_mean_size": 19.2}, "optB88-vdW against rev-vdW-DF2": {"on_each_member's_sign": {"agree": 2, "disagree": 0}, "on_each_pair's_order": {"agree": 1, "disagree": 0}, "mean_difference": -0.02, "mean_absolute_difference_as_percent_of_the_mean_size": 6.5, "mean_absolute_difference_in_changes_between_members_as_percent_of_their_mean_size": 7.7}, "RPBE against rev-vdW-DF2": {"on_each_member's_sign": {"agree": 0, "disagree": 2}, "on_each_pair's_order": {"agree": 1, "disagree": 0}, "mean_difference": 1.56, "mean_absolute_difference_as_percent_of_the_mean_size": 503.2, "mean_absolute_difference_in_changes_between_members_as_percent_of_their_mean_size": 253.8}}}]}